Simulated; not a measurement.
{"formula": "Sc11Rh4Al9", "space_group": "Cmmm", "property": "plasma frequency and Fermi velocity", "method": {"name": "r²SCAN", "program": "The DFT code and BoltzTraP2 26.3.1", "known_error": "In our tests on 28 metals, its plasma frequencies missed the measured ones by 13% in the median and were mostly too high, most of all in the magnets Fe and FeSn, at 1.7 and 2.6 times the measured."}, "notes": ["BoltzTraP2 interpolated the bands from 1449 irreducible k-points. The sums over the Fermi surface are at 300 K, without spin–orbit coupling. The plasma frequency is Drude's, unscreened. All electrons are taken to have one mean free path λ, which isn't calculated. Correlations that make electrons heavier are left out."], "values": {"plasma_frequency_eV": 2.56, "rms_fermi_velocity_1e5_m_per_s": 3.16, "resistivity_times_mean_free_path_1e-16_ohm_m2": 27.5, "lowest_plasma_frequency_eV": 1.38, "highest_plasma_frequency_eV": 3.68, "resistivity_times_mean_free_path_along_best_axis_1e-16_ohm_m2": 15.5, "resistivity_times_mean_free_path_along_worst_axis_1e-16_ohm_m2": 60.9}, "structure": {"cell": {"a": 13.508, "b": 20.27, "c": 3.275}, "sites": [["Sc", "2a", 0, 0, 0], ["Sc", "4g", 0.307, 0, 0], ["Sc", "4i", 0, 0.1605, 0], ["Sc", "4i", 0, 0.3728, 0], ["Sc", "8p", 0.2378, 0.173, 0], ["Rh", "8q", 0.1566, 0.3973, 0.5], ["Al", "2c", 0.5, 0, 0.5], ["Al", "8q", 0.1023, 0.2657, 0.5], ["Al", "8q", 0.1466, 0.0698, 0.5]], "relaxed_in": "r²SCAN", "starting_structure": "a calculated one from the Alexandria database"}, "ground_state": {"method": "r²SCAN", "program": "dft", "energy_above_hull_meV_per_atom": 23, "magnetic_order": "none"}, "notes_on_the_results": {"notes": ["The plasma frequency is 3.68 eV along c, 2.07 along a and 1.38 along b, with a root mean square of 2.56. On their own k-mesh, these sums have 0.47 states per eV and atom at the Fermi level.", "The resistivity times λ is 15.5 × 10⁻¹⁶ Ω m² along c, 35.5 along a and 60.9 along b, with a harmonic mean of 27.5."]}, "run_times": {"this_property": ["r²SCAN single point with band energies, 10 runs (24 atoms, 108 k-points): from 13 s (bands at 36 k-points) to 2.2 min (bands at 725 k-points) on 16 vCPUs (AMD EPYC), summing to 9.6 min.", "BoltzTraP2, band interpolation and Boltzmann transport, 5 runs (24 atoms): from 3 s (12 bands, 36 irreducible k-points) to 13 s (13 bands, 1,449 irreducible k-points) on 4 vCPUs (Intel Xeon), summing to 31 s.", "Together these used 2.6 vCPU-hours."]}}